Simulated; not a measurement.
{"formula": "BaPdZn2", "space_group": "R-3m", "property": "optical response and colour of a metal", "method": {"name": "r²SCAN", "program": "dft", "known_error": "In our tests on 21 metals, its reflectance near 633 nm missed the measured one by 4 percentage points in the median, but by 19 to 28 in copper, TiN and AuAl₂, and in an earlier test by 38 in VN."}, "notes": ["The spectrum is that of independent particles, without local fields or spin–orbit coupling. The free electrons' damping isn't calculated, but taken as 0.1 eV. The transitions between bands are smeared by 0.1 eV, and their lifetimes, which would smooth peaks and dips, are left out.", "A reflectance is a flat surface's at normal incidence, and the colour is that of its mirror reflection in daylight. They and ε are means over polarisations. The film is free-standing and has that mean ε, and the sunlight is AM1.5G. The sphere is far smaller than the wavelength, and a value for a range is a mean over photon energy.", "The lowest plasmon is taken as the first energy at which ε₁ rises through zero with an ε₂ under 2, or under 5 if that zero is sharp. The strongest peak of energy loss can lie far higher."], "caution": "The crystal's structure or ground state is in some doubt; see the notes after the results.", "structure": {"cell": {"a": 4.415, "c": 17.154}, "sites": [["Ba", "3a", 0, 0, 0], ["Pd", "3b", 0, 0, 0.5], ["Zn", "6c", 0, 0, 0.1929]], "relaxed_in": "r²SCAN", "starting_structure": "a calculated one from the Alexandria database"}, "values": {"unscreened_plasma_energy_of_free_electrons_eV": 4.74, "least_unscreened_plasma_energy_over_polarisations_eV": 2.64, "polarisation_of_plasmon_and_onset": "across c", "lowest_plasmon_eV": 6.51, "interband_onset_eV": null, "reflectance_percent": {"450 nm": 44, "550 nm": 59, "633 nm": 61, "650 nm": 62}, "permittivity_at_633_nm": {"ε1": -8.2, "ε2": 10}, "interband_ε2": {"0.5 eV": 42, "0.75 eV": 47, "1 eV": 25, "1.25 eV": 20, "1.5 eV": 14, "2 eV": 9.5, "3 eV": 6.8, "5 eV": 4.1}, "plasmonic_quality_−ε1/ε2_at_633_nm": 0.8, "colour_CIELAB": {"L*": 81, "a*": -3, "b*": 13, "C*": 14}, "sunlight_absorbed_by_an_opaque_piece_percent": 38, "daylight_through_a_10_nm_film_percent": 46, "width_of_hyperbolic_range_eV": 0.0, "absorption_of_a_small_sphere_in_water_um2_per_um3": {"400 to 700 nm": 31, "700 to 1350 nm": 5.7}, "mean_interband_ε2_from_800_to_2500_nm": 30}, "ground_state": {"method": "r²SCAN", "program": "dft", "energy_above_hull_meV_per_atom": 10, "magnetic_order": "none"}, "notes_on_the_results": {"notes": ["The free electrons' plasma energy is 4.74 eV (5.5 across c and 2.6 along c). The plasmon is given for light polarised across c, where the crystal conducts best. With the transitions between bands, the lowest plasmon lies at 6.51 eV, where that polarisation's ε₁ rises through zero and ε₂, with the free electrons' part, is 1.9. By axis, the lowest plasmons are: 6.51 eV across c and 7.08 eV (a zero at 0.89 eV is too damped) along c.", "Up to 8 eV, the mean ε₂ of the transitions between bands has local peaks of 51 at 0.6 eV and 6.9 at 3.0 eV. For light polarised across c, the ε₂ of the transitions between bands is already over 1 at 0.3 eV, the lowest energy that is looked at, so no onset is given. A clear window, in which it stays under 1 just above the plasmon, is looked for only where the plasmon lies under 5 eV.", "At 633 nm, by axis, ε is −12 + 11i across c and −0.64 + 9.0i along c. Depending on the polarisation, it reflects 71% across c and 42% along c, a contrast of 29 points.", "Between 0.5 and 5 eV, a small sphere of it in water absorbs with its most prominent peak at 2.72 eV, where its cross-section for each volume is 53 μm² per μm³ and ε is −3.5 + 4.3i for the polarisation that absorbs most. By 5 eV that cross-section has risen further, to 95. The sphere's plasmon needs ε₁ near −3.5 and a small ε₂.", "From 3.65 eV to 5.32 eV, ε₁ is negative for one polarisation and positive for another, and that is the widest of several such stretches. But to count as hyperbolic it has to be larger in size than ε₂ in both, and no such range is 0.05 eV wide. Within that stretch it comes nearest at 4.64 eV, where ε is −2.2 + 3.7i across c and 2.6 + 3.6i along c.", "The remaining notes are on the crystal's structure and ground state.", "The crystal lies 10 meV per atom above another structure of this formula, one from OQMD in space group Cmcm."]}, "run_times": {"this_property": ["r²SCAN single point with independent-particle optics (4 atoms, 700 k-points, 175-point k-mesh for the optics, 65 bands, k·p interpolation between the k-points): 54 s on 4 vCPUs (Intel Xeon)."]}}